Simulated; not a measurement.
{"formula": "AgAuF7", "space_group": "Pnma", "property": "band gap and magnetic moments under pressure", "method": {"name": "r²SCAN, from cells of slightly less and more volume with the shape and atoms relaxed, at 0 K", "program": "dft", "known_error": "In our tests of r²SCAN on nine mostly stiff crystals without moments, the gap's dE/d ln V was on average 1.0 eV from the measured one and its dE/dP 7 meV per GPa, though a soft crystal's error per GPa can be many times that, and those tests say nothing of a magnet's slopes."}, "notes": ["The slopes leave out spin–orbit coupling, which can change them.", "The remaining notes are on the crystal's structure and ground state.", "r²SCAN can choose the wrong magnetic order, or give one to a crystal that really has none."], "caution": "Some of these results are doubtful; see the notes after them.", "values": {"gap_slope_with_pressure_meV_per_GPa": 21.3, "gap_slope_with_log_volume_eV": -0.57, "least_direct_gap_slope_with_log_volume_eV": -0.8, "log_moment_slope_with_log_volume": -0.73, "hydrostatic_bulk_modulus_GPa": 26.9}, "structure": {"cell": {"a": 7.697, "b": 7.164, "c": 10.118}, "sites": [["Ag", "4c", 0.136, 0.25, 0.2417], ["Au", "4c", 0.3078, 0.25, 0.556], ["F", "4c", 0.0371, 0.25, 0.0236], ["F", "4c", 0.0845, 0.25, 0.6331], ["F", "4c", 0.3895, 0.25, 0.1892], ["F", "8d", 0.1179, 0.5648, 0.1804], ["F", "8d", 0.2322, 0.0691, 0.4286]], "relaxed_in": "r²SCAN", "starting_structure": "a calculated one from the Materials Project"}, "ground_state": {"method": "r²SCAN", "program": "dft", "energy_above_hull_meV_per_atom": 0, "band_gap_eV": 0.95, "band_gap_with_spin_orbit_eV": 0.91, "magnetic_order": "antiferromagnetic"}, "notes_on_the_results": {"notes": ["With 2% less and more volume (steps of 0.02 in ln V), and the shape and atoms relaxed, in the same magnetic order, the pressure changes by +0.57 and −0.50 GPa, which is a bulk modulus of 26.9 GPa. Each 1% of volume changes a by 0.33%, b by 0.32% and c by 0.35%.", "The r²SCAN gap changes by +11 meV when squeezed and by −12 meV when stretched, so dE/d ln V is −0.57 eV and dE/dP is 21.3 meV per GPa.", "The least direct gap changes by +16 meV when squeezed and by −16 meV when stretched, so its dE/d ln V is −0.80 eV and its dE/dP is 29.8 meV per GPa.", "The integral of the spin density's size, which is 0.08 μB per atom, changes by +1.49% when squeezed and by −1.43% when stretched, so d ln m/d ln V is −0.73.", "Its elastic constants didn't settle whether the structure is mechanically stable, and these results are for it with its symmetry kept.", "A slope of under 1 eV in the volume is within the method's error, so even its sign is unsure.", "The remaining notes are on the crystal's structure and ground state.", "Without a U, the gap in r²SCAN of a compound with moments on an open d shell can be several times too narrow."]}, "run_times": {"this_property": ["r²SCAN relaxation in a fixed cell, 8 runs (36 atoms, 72 k-points, spin-polarised): from 38 s (1 step) to 1.8 min (5 steps) on 16 vCPUs (AMD EPYC), summing to 8.6 min.", "r²SCAN single point with band energies, 3 runs (36 atoms, 72 k-points, bands at 41 k-points, spin-polarised): 47 to 52 s each on 16 vCPUs (AMD EPYC), summing to 2.5 min.", "Together these used 2.9 vCPU-hours."]}}